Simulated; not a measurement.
{"formula": "La3HfPd12", "space_group": "P4/mmm", "property": "orbital make-up of the electronic states", "method": {"name": "r²SCAN, with Löwdin's projections of the states", "program": "our DFT code", "known_error": "In our tests on 61 crystals, our DFT code and VASP agreed within 0.05 eV on a centre and 1 point on a share nine times in ten, but another choice of orbitals often changes a share by 10 to 60% of itself, and typically moves a centre by 0.1 eV, or by 0.3 for an early metal's d and 0.7 for a metal's p."}, "notes": ["Our DFT code projects the states on free atoms' orbitals, made orthogonal by Löwdin's method, and our own script averages over energy, so counts and shares are approximate.", "A shell's centre is the mean energy of the middle 80% of its filled states, over all its element's atoms, and its marks are the means around their 10% and 90% points. Its count includes its share of the bonds, so a formally empty shell has one too.", "Energies are from the Fermi level, and states are counted down to −12 eV, or −17 for La 5d and Hf 5d. A shell may have gaps between its marks, so its centre is a mean and needn't be a level. Weight in a distant band can pull a mark far out, and the centre too.", "Densities of states are of both spins, and are converged to about 5%, except beside narrow peaks and in dips. Those at the Fermi level are averaged over about 0.1 eV, so beside a steep edge they take in its tail.", "The d shell of La is wide enough to take in part of the neighbours' states, so its weight in the filled states and at the Fermi level can be too high.", "The f shell of La is empty in the free atom, so its count is mixed in from other states, and its weight in the filled states and at the Fermi level depends much on the projection.", "These states are calculated without spin–orbit coupling, which would split Hf 5d."], "caution": "Some of these results are doubtful; see the notes after them.", "structure": {"cell": {"a": 4.144, "c": 16.6}, "sites": [["La", "1a", 0, 0, 0], ["La", "2g", 0, 0, 0.2548], ["Hf", "1b", 0, 0, 0.5], ["Pd", "1c", 0.5, 0.5, 0], ["Pd", "1d", 0.5, 0.5, 0.5], ["Pd", "2h", 0.5, 0.5, 0.2583], ["Pd", "4i", 0, 0.5, 0.1286], ["Pd", "4i", 0, 0.5, 0.3877]], "relaxed_in": "r²SCAN", "starting_structure": "a calculated one from the Alexandria database"}, "values": {"filled_shells": {"La 5d": {"electrons_per_atom": 2.2, "centre_eV": -3.03, "lower_mark_eV": -4.6, "upper_mark_eV": -0.7}, "La 4f": {"electrons_per_atom": 0.3, "centre_eV": -2.57, "lower_mark_eV": -4.0, "upper_mark_eV": -1.0}, "Hf 5d": {"electrons_per_atom": 2.7, "centre_eV": -3.35, "lower_mark_eV": -5.0, "upper_mark_eV": -0.9}, "Pd 4d": {"electrons_per_atom": 9.3, "centre_eV": -2.91, "lower_mark_eV": -4.4, "upper_mark_eV": -1.4}}, "states_at_the_fermi_level_per_eV_per_atom": 0.21, "mean_states_per_eV_per_atom_in_ranges_from_the_fermi_level": {"−1.5 to 0 eV": 0.66, "−0.3 to 0 eV": 0.24, "0 to 0.3 eV": 0.18, "0 to 1.5 eV": 0.16}, "shares_at_the_fermi_level_percent": {"La 5d": 27, "Pd 4d": 15, "Hf 5d": 9, "La 4f": 3, "the rest": 46}, "states_at_the_fermi_level_per_eV_per_atom_of_its_element": {"La 5d": 0.3, "La 4f": 0.029, "Hf 5d": 0.31, "Pd 4d": 0.043}}, "ground_state": {"method": "r²SCAN", "program": "our DFT code", "energy_above_hull_meV_per_atom": 6, "magnetic_order": "none"}, "notes_on_the_results": {"notes": ["Within 1.5 eV of the Fermi level the density of states, per eV and atom and averaged over about 0.1 eV, is highest (1.25) at −0.95 eV. Within 1.5 eV of the Fermi level it is lowest (0.099) at +0.90 eV.", "The rest of the states lies in shells that aren't named, such as most elements' outer s, or in no orbital, as between the atoms. At the Fermi level it is so large that the named shells are a poor description. Most metals' empty p shells aren't projected on, so their neighbours' counts and shares take in part of that weight."]}, "run_times": {"this_property": ["Our DFT code, r²SCAN single point with density of states (16 atoms, 243 k-points, 1,024-point k-mesh for the density of states): 40 s on 16 vCPUs (AMD EPYC)."]}}